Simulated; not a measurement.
{"formula": "YAgSe2", "space_group": "P2_12_12_1", "property": "point defect", "of": {"defect": "Mg on Y's site"}, "method": {"name": "HSE06 supercell at one k-point, with the atoms held where r²SCAN left them after a search in PBEsol, and corrected for its size", "program": "VASP 6.6.1, with our DFT code for the band gap and the permittivities, and pydefect 0.10.1 for the correction"}, "notes": ["Charges from +1 to −1 were calculated, in a supercell of 64 atoms whose images lie 10.9 Å apart. There, at one mean-value k-point, away from Γ, VASP relaxed eight defect structures with PBEsol, and then, with r²SCAN, the best at each charge that the defect held. A relaxation stops, often at its first step in the second functional, once it is predicted to gain under 4 meV more in the first or 8 meV in the second, and that gain is counted. One that runs out of steps may have up to 50 meV left. The size correction (after Kumagai and Oba) uses a static permittivity of 14.6 to 17.3 by axis.", "Only the nearest neighbours are listed, so longer bonds may be left out.", "A shallow level's depth isn't the hybrid's own, since the model takes its mass and permittivity from the study in r²SCAN.", "The remaining notes are on the crystal's structure and ground state.", "A real form can lie above another if it is made at high pressure or temperature. DFT can also misrank two forms, as r²SCAN puts rutile above anatase, and hcp Co above bcc.", "r²SCAN puts Cu's and Ag's filled d levels too high, so such a compound's gap is typically 0.6 to 1.1 eV too narrow, and can close."], "values": {"host_band_gap_eV": 2.06, "stable_charges": [0, -1], "transition_levels": [{"charges": "0/-1", "above_valence_band_eV": 0.03, "below_conduction_band_eV": 2.03, "kind": "shallow acceptor"}]}, "structure": {"cell": {"a": 4.243, "b": 6.821, "c": 13.787}, "sites": [["Ag", "4a", 0.005, 0.2051, 0.3743], ["Y", "4a", 0.2302, 0.7055, 0.3725], ["Se", "4a", 0.2305, 0.5905, 0.7262], ["Se", "4a", 0.2349, 0.991, 0.5258]], "relaxed_in": "r²SCAN", "starting_structure": "a calculated one from the Materials Project"}, "ground_state": {"method": "r²SCAN", "program": "our DFT code", "energy_above_hull_meV_per_atom": 10, "magnetic_order": "none"}, "notes_on_the_results": {"notes": ["VASP then ran HSE06 on two of the defect's structures and on the perfect cell, with the atoms held. Those are the states that were stable in r²SCAN or might become so, and the hybrid hasn't tested any other charge. The valence-band top is the perfect cell's highest level, moved by r²SCAN's step from its k-point to the true top, and the gap of 2.1 eV is HSE06's by our DFT code.", "As the Fermi level rises through the gap, the defect's charge goes from 0 to −1. (0/−1) is shallow: no deeper state of its hole was found, and a hydrogen-like model with a calculated band mass of 0.57 free-electron masses binds it by roughly 0.03 eV. No positive state was found to be stable in the gap.", "Counting from the valence-band top, the study from r²SCAN's energies, in the same gap, has (0/−1) shallow, about 0.03 eV from the valence-band top by a hydrogen-like model.", "At a charge of −1, it has 6 Se at 2.75 to 2.82 Å, where Y had 6 Se at 2.86 to 2.89 Å.", "The remaining notes are on the crystal's structure and ground state.", "The crystal lies 10 meV per atom above another structure of this formula, one built by analogy with a form of YAgTe₂, in space group P-42_1m."], "on_the_method": {"known_error": "Only two deep acceptors' levels were checked, which were 0.06 and 0.13 eV deeper than measured."}}, "run_times": {"this_property": ["Our DFT code, r²SCAN single point (16 atoms, 24 k-points): 18 s on 4 vCPUs (AMD EPYC).", "Our DFT code, HSE06 single point with band energies (16 atoms, 24 k-points, bands at 2 k-points): 3.4 min on 16 vCPUs (AMD EPYC).", "Our DFT code, r²SCAN single point with band energies (16 atoms, 64 k-points, bands at 4 k-points): 32 s on 4 vCPUs (AMD EPYC).", "Our DFT code, r²SCAN DFPT Γ-point phonons, permittivity and Born charges with their ground state (16 atoms, 48 k-points, further k-points of its own for the field's response): 3.0 min on 16 vCPUs (AMD EPYC).", "pydefect, finite-size charge corrections, 9 runs: 2 to 4 s each on 4 vCPUs (AMD EPYC), summing to 21 s.", "Its runs, timed or not, include those on the perfect crystal, and the semilocal search for the defect's structures."]}}